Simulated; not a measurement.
{"film": "amorphous In–Ga–Zn oxide (In:Ga:Zn = 3:1:1)", "defect": "one added H", "method": "Plane-wave PAW DFT in VASP 6.6.1, with the potentials In_d, Ga_d_GW, Zn, O and H, at 450 eV, in a periodic amorphous cell of about 72 metal atoms, made self-consistent at the one k-point (¼, ¼, ¼). Each run begins with a rough one in PBEsol, which in a charged cell gives a BRMIX warning, as it starts from neutral atoms. Every run is a single point at a structure that r²SCAN relaxed in our DFT code, in a cell that a learned potential had quenched. A defect's structure is a minimum from a search about one site. It needn't be the lowest there, nor its charge the stable one. The cell has one defect for about 100 O, and a uniform background cancels any charge. Its O are matched to the perfect film's by the least movement, which also names any vacant site, and a distance from the defect is from the nearest of that site and its H. r²SCAN and LAK are meta-GGAs, and HSE06 is a screened hybrid. A quadrupole coupling, as NMR sees it, is C_Q = eQV_zz/h, where V_zz is the largest principal value in size of the electric field gradient at the nucleus, with the atoms at rest and no spin. η is that tensor's asymmetry, from 0 to 1, and near 1 the sign of C_Q means little. Q is 2.85783 for ²H, −25.58 for ¹⁷O, 772 for ¹¹⁵In, 107 for ⁷¹Ga and 122 for ⁶⁷Zn, in mb (Pyykkö, Mol. Phys. 116, 1328, 2018), the last good to 8%. The cores are frozen, so their polarisation is left out. The atoms described are any H, any hydroxyl's O, the nearest metal to any H on metal and, where electrons are trapped, the nearby metal or pair of metals whose spheres gain most s electrons in r²SCAN. Beside an H, those must also match the metals that hold the electrons in our DFT code. If that leaves no O or no metal, the most changed one is added, which is that within 4 Å whose 1s level the defect moves most, up or down. In, Ga and Zn count as bonded to O within 2.65, 2.35 and 2.5 Å, and to H within 2.45, 2.2 and 2.25, and H to O within 1.3.", "film's_making": "The film is modelled by 8 cubic, periodic and stoichiometric cells of 168 atoms, with no surface and no hydrogen of their own. A learned potential cooled each from a melt, at 10 K/ps from 1,900 to 700 K, at no pressure. r²SCAN relaxed the cells to zero pressure, though a cube keeps a shear stress of about 1 GPa, and aged them: it put a vacancy (neutral, and +2) or a proton at each O, or a hydride beside each metal atom, relaxed, undid that and relaxed again, and kept any form that was over 0.04 eV lower with no O–O or metal–metal bond. A wider search can still find lower ones. A sputtered or ALD film isn't made so, and its structure may differ.", "known_errors": "Against PySCF's r²SCAN with all electrons in 11 small molecules, the gradients at In, Ga and Zn were on average 10 to 12% too small with the usual potentials, and 2 to 4% with semicore ones, which free the next s and p shells. With either they were about 4% too small at O, and 3% too large at H. In four cells of amorphous InGaZnO₄, semicore potentials raised In's by 10%, Ga's by 9% and Zn's by 4%. No value here is corrected for that. In five defects' cells with the usual potentials, a cutoff of 600 eV or four k-points moved an element's in r²SCAN by under 1% on average. No larger cell was tried, and no second code has repeated a film.", "lab_check": "Against seven measured couplings of Zn, Ga and O in crystalline oxides and hydroxides, r²SCAN's median miss was 20%, which misses our bar of 15%, LAK's 20% and HSE06's 18%. r²SCAN's were 20 to 26% too small at three Ga, 43% at the one Zn, and up to 17% too large at three O. With semicore potentials, which we tried afterwards, its median miss was 18%. We found none at In or H, or in a film.", "series": "Quadrupole couplings: added H atoms in amorphous In–Ga–Zn oxide (In:Ga:Zn = 3:1:1)", "cell": {"name": "cell 3, site 154", "atoms_with_no_defect": "In42 Ga14 Zn14 O98", "side_Å": 13.0, "film's_density_g/cm³": 6.27}, "charge": "−1", "hydrogen_is": "H on metal", "atoms_within_4_Å_of_the_defect_or_described_below,_by_their_numbers_in_this_cell,_xyz_in_Å": "H 168: 0.00 0.00 0.00; In 31: -1.45 -0.45 -1.12; In 11: 0.62 -1.67 0.88; O 119: -0.76 -0.53 2.19; O 77: 0.29 -2.06 -1.36; In 28: -1.53 1.49 1.63; O 154: -2.34 1.33 -0.31; O 85: 2.19 0.45 -1.58; O 75: -0.44 0.61 -2.67; Zn 68: 1.08 -0.75 -2.58; O 120: -0.32 2.98 0.59; O 162: 2.58 -1.30 1.15; In 24: -0.83 2.77 -1.44; O 93: -2.71 -1.92 -0.38; Zn 63: 3.38 -0.19 -0.26; O 146: -0.21 -3.57 0.93; O 150: 1.93 0.76 3.11; Zn 69: 0.59 -0.54 3.71; Zn 57: -2.33 -1.51 2.85", "about_this_form": ["This form came from a search for H on metal, which usually isn't the lowest at this charge: in r²SCAN a hydroxyl beside a metal–metal bond is often lower.", "The film doesn't go back once this defect is undone, so its changes include a lasting rearrangement."], "nuclei": [{"nucleus": "²H of atom 168", "is": "an H on metal", "neighbours_(and_how_many_O_each_metal_has)": "In at 1.89 Å (5 O), In at 1.99 Å (4 O); nearest O at 2.38 and 2.48 Å", "C_Q_MHz": {"r²SCAN": 0.034, "LAK": 0.036, "HSE06": 0.035}, "η": {"r²SCAN": 0.77, "LAK": 0.74, "HSE06": 0.78}}, {"nucleus": "¹⁷O of atom 119", "is": "the most changed O within 4 Å", "neighbours_(and_how_many_O_each_metal_has)": "Zn at 1.96 Å (4 O), Zn at 2.03 Å (4 O), In at 2.22 Å (4 O), In at 2.23 Å (5 O)", "from_the_defect_Å": 2.38, "in_the_perfect_film": "Zn at 2.03 Å (4 O), In at 2.16 Å (5 O), In at 2.25 Å (5 O), In at 2.27 Å (6 O)", "moved_from_there_Å": 0.97, "in_the_perfect_film_in_r²SCAN": {"C_Q_MHz": 3.26, "η": 0.61}, "C_Q_MHz": {"r²SCAN": -2.8, "LAK": -2.65, "HSE06": -3.01}, "η": {"r²SCAN": 0.57, "LAK": 0.6, "HSE06": 0.5}}, {"nucleus": "¹¹⁵In of atom 31", "is": "the nearest metal to an H on metal", "neighbours": "O at 2.07, 2.14, 2.15, 2.29 and 2.38 Å; H at 1.89 Å; nearest metal Zn at 2.93 Å", "from_the_defect_Å": 1.89, "in_the_perfect_film": "O at 2.06, 2.12, 2.14, 2.27, 2.33 and 2.40 Å; nearest metal Zn at 3.00 Å", "moved_from_there_Å": 0.19, "in_the_perfect_film_in_r²SCAN": {"C_Q_MHz": -241, "η": 0.67}, "C_Q_MHz": {"r²SCAN": -166, "LAK": -165, "HSE06": -172}, "η": {"r²SCAN": 0.78, "LAK": 0.79, "HSE06": 0.82}}], "other_atoms_within_4_Å": {"columns": "the atom (and its neighbours), its distance from the defect in Å, C_Q in MHz in the perfect film in r²SCAN, the same here in r²SCAN, LAK and HSE06, and η here in r²SCAN", "rows": ["In 11 (4 O and 1 H, was 5 O) 1.99 -395 -217 -215 -231 0.95", "O 77 (In3Zn) 2.48 -3.02 2.43 -2.27 -2.67 1.00", "In 28 (5 O) 2.69 -192 216 213 228 0.71", "O 154 (In4) 2.71 -1.92 -2.31 -2.10 -2.48 0.39", "O 85 (InZn2) 2.73 5.00 5.66 5.35 5.83 0.72", "O 75 (In3Zn) 2.78 -1.91 -0.95 -0.84 -1.03 0.37", "Zn 68 (4 O) 2.89 -14.3 16.0 16.3 16.5 0.59", "O 120 (In3) 3.05 5.25 5.45 4.96 5.79 0.23", "O 162 (In2Zn) 3.11 5.00 5.08 4.72 5.33 0.85", "In 24 (6 O) 3.23 323 327 324 345 0.45", "O 93 (In4) 3.35 2.70 2.87 2.64 3.05 0.56", "Zn 63 (4 O) 3.40 32.1 31.8 32.7 32.5 0.49", "O 146 (In2Zn) 3.70 5.25 5.33 5.00 5.55 0.18", "O 150 (Ga2Zn) 3.74 4.56 4.34 3.98 4.51 0.59", "Zn 69 (4 O) 3.79 39.8 21.6 22.0 21.8 0.15", "Zn 57 (4 O) 3.97 -11.7 18.2 18.5 18.5 0.51"]}, "run_times": ["r²SCAN ground state, with core levels and field gradients, in VASP, 2 runs (168 to 169 atoms): 531 to 754 s each on 16 vCPUs (AMD EPYC, Intel Xeon).", "LAK ground state, with core levels and field gradients, in VASP (169 atoms): 672 s on 16 vCPUs (Intel Xeon).", "HSE06 ground state, with core levels and field gradients, in VASP (169 atoms): 4,157 s on 16 vCPUs (AMD EPYC)."]}